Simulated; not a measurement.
{"formula": "FeCoP", "space_group": "P-62m", "property": "orbital make-up of the electronic states", "method": {"name": "r²SCAN, with Löwdin's projections of the states", "program": "our DFT code", "known_error": "In our tests on 61 crystals, our DFT code and VASP agreed within 0.05 eV on a centre and 1 point on a share nine times in ten, but another choice of orbitals often changes a share by 10 to 60% of itself, and typically moves a centre by 0.1 eV, or by 0.3 for an early metal's d and 0.7 for a metal's p."}, "notes": ["Our DFT code projects the states on free atoms' orbitals, made orthogonal by Löwdin's method, and our own script averages over energy, so counts and shares are approximate.", "A shell's centre is the mean energy of the middle 80% of its filled states, over all its element's atoms, and its marks are the means around their 10% and 90% points. Its count includes its share of the bonds, so a formally empty shell has one too.", "Energies are from the Fermi level, and states are counted down to −12 eV, or −17 for P 3p. A shell may have gaps between its marks, so its centre is a mean and needn't be a level. Weight in a distant band can pull a mark far out, and the centre too.", "Densities of states are of both spins, and are converged to about 5%, except beside narrow peaks and in dips. Those at the Fermi level are averaged over about 0.1 eV, so beside a steep edge they take in its tail.", "The rest of the states lies in shells that aren't named, such as most elements' outer s, or in no orbital, as between the atoms. Most metals' empty p shells aren't projected on, so their neighbours' counts and shares take in part of that weight.", "The remaining notes are on the crystal's structure and ground state.", "r²SCAN puts the magnetic metals Cr, Fe and Co too low in energy beside many of their compounds, so one that has been made can seem unstable, most of all where that element is among its competing phases.", "r²SCAN can give a metal moments that are too large, or that the real one lacks, and can choose the wrong order."], "caution": "The crystal's structure or ground state is in some doubt; see the notes after the results.", "structure": {"cell": {"a": 5.699, "c": 3.44}, "sites": [["Fe", "3f", 0.4004, 0, 0], ["Co", "3g", 0.742, 0, 0.5], ["P", "1a", 0, 0, 0], ["P", "2d", "1/3", "2/3", 0.5]], "relaxed_in": "r²SCAN", "starting_structure": "a calculated one from the Open Quantum Materials Database"}, "values": {"filled_shells": {"Fe 3d": {"electrons_per_atom": 6.8, "centre_eV": -2.71, "lower_mark_eV": -5.3, "upper_mark_eV": -0.7}, "Co 3d": {"electrons_per_atom": 8.0, "centre_eV": -2.42, "lower_mark_eV": -5.2, "upper_mark_eV": -0.9}, "P 3p": {"electrons_per_atom": 3.8, "centre_eV": -5.91, "lower_mark_eV": -8.0, "upper_mark_eV": -2.9}}, "states_at_the_fermi_level_per_eV_per_atom": 0.46, "mean_states_per_eV_per_atom_in_ranges_from_the_fermi_level": {"−1.5 to 0 eV": 0.92, "−0.3 to 0 eV": 0.53, "0 to 0.3 eV": 0.35, "0 to 1.5 eV": 0.69}, "shares_at_the_fermi_level_percent": {"Fe 3d": 65, "Co 3d": 25, "P 3p": 5, "the rest": 5}, "states_at_the_fermi_level_per_eV_per_atom_of_its_element": {"Fe 3d": 0.91, "Co 3d": 0.35, "P 3p": 0.065}}, "ground_state": {"method": "r²SCAN", "program": "our DFT code", "energy_above_hull_meV_per_atom": 15, "magnetic_order": "ferromagnetic", "kind_of_order_is_decided_in_this_method": false}, "notes_on_the_results": {"notes": ["Within 1.5 eV of the Fermi level the density of states, per eV and atom and averaged over about 0.1 eV, is highest (1.46) at −1.20 eV. Within 1.5 eV of the Fermi level it is lowest (0.32) at +0.15 eV.", "The remaining notes are on the crystal's structure and ground state.", "The crystal lies 15 meV per atom above another structure of this formula, one from the Materials Project in space group Pnma.", "The magnetic order is undecided, since the lowest states are too close to rank with confidence."]}, "run_times": {"this_property": ["Our DFT code, r²SCAN single point with density of states (9 atoms, 490 k-points, 3,211-point k-mesh for the density of states, spin-polarised): 40 s on 16 vCPUs (AMD EPYC)."]}}